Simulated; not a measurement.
{"formula": "Ag3FeF8", "space_group": "P1", "property": "phonon spectrum", "method": {"name": "harmonic phonons by finite displacements in r²SCAN+U", "program": "Our DFT code for the forces and phonopy 4.13 for the interpolation, with our own scripts for the force constants and sums", "known_error": "In our tests of r²SCAN, 11 of 136 crystals with a measured structure had an imaginary mode, and in 7 crystals whose lowest mode was at 20i to 73i cm⁻¹, VASP's lay within 9 cm⁻¹ of it."}, "notes": ["The force constants are from frozen waves at 8 distinct wavevectors, on a superlattice that is at least 11 Å across. The softest waves were calculated again with more k-points.", "The zone's boundary is listed only where a wave doubles the cell.", "The dispersion's lines are in the reciprocal axes of the conventional cell, and run from Γ up to the wave that doubles the primitive cell. A point with * is interpolated, which is least sure for the lowest branches, and can make a real mode imaginary. Without the LO–TO splitting, its longitudinal modes may be too low at ζ = 0, and any interpolated point is less sure.", "A negative frequency is an imaginary one.", "Wavevectors q are in the reciprocal axes of the conventional cell.", "The remaining notes are on the crystal's structure and ground state.", "r²SCAN+U can choose the wrong magnetic order, or give one to a crystal that really has none."], "caution": "Some of these results are doubtful; see the notes after them.", "structure": {"cell": {"a": 5.53, "b": 6.031, "c": 6.608, "alpha": 88.99, "beta": 88.49, "gamma": 63.61}, "sites": [["Ag", "1a", 0, 0, 0], ["Ag", "1a", 0.003, 0.5035, 0.7451], ["Ag", "1a", 0.4952, 0.5017, 0.249], ["Fe", "1a", 0.9907, 0.0208, 0.4945], ["F", "1a", 0.1893, 0.6534, 0.4885], ["F", "1a", 0.2036, 0.6107, 0.0086], ["F", "1a", 0.2179, 0.0035, 0.2579], ["F", "1a", 0.2178, 0.0691, 0.6812], ["F", "1a", 0.7247, 0.0382, 0.3136], ["F", "1a", 0.7915, 0.3921, 0.0033], ["F", "1a", 0.7941, 0.3898, 0.4868], ["F", "1a", 0.8051, 0.9677, 0.7354]], "relaxed_in": "r²SCAN+U (U = 2.5 eV on Fe)", "starting_structure": "a calculated one from the Alexandria database"}, "values": {"has_imaginary_modes": true, "most_imaginary_frequency_cm-1": -16, "most_imaginary_at": "q = (0, 1/2, 0)", "highest_frequency_cm-1": 538, "optical_frequencies_at_gamma_cm-1": [45, 65, 80, 87, 104, 110, 118, 123, 140, 148, 153, 162, 165, 177, 184, 188, 223, 240, 254, 258, 272, 287, 323, 339, 357, 360, 362, 378, 386, 394, 418, 496, 527], "frequencies_at_zone_boundary_cm-1": {"q = (0, 1/2, 0)": [-16, 42, 52, 56, 66, 76, 91, 95, 97, 106, 108, 128, 149, 156, 165, 169, 176, 186, 201, 223, 245, 251, 257, 271, 278, 323, 343, 360, 362, 374, 381, 388, 399, 418, 496, 527], "q = (1/2, 0, 1/2)": [24, 45, 46, 67, 70, 81, 85, 101, 109, 118, 130, 134, 145, 158, 164, 166, 179, 192, 200, 209, 246, 250, 254, 271, 284, 318, 352, 353, 363, 365, 382, 386, 404, 427, 500, 533], "q = (0, 0, 1/2)": [24, 32, 48, 55, 72, 84, 91, 107, 117, 121, 127, 131, 138, 149, 159, 169, 187, 190, 201, 212, 247, 253, 271, 292, 298, 318, 334, 340, 355, 366, 373, 382, 412, 423, 500, 538], "q = (1/2, 0, 0)": [24, 48, 51, 55, 66, 72, 91, 101, 108, 112, 125, 138, 146, 150, 161, 173, 176, 186, 191, 227, 250, 255, 268, 289, 292, 315, 334, 341, 353, 372, 379, 388, 396, 426, 496, 532], "q = (1/2, 1/2, 1/2)": [24, 41, 44, 58, 76, 82, 95, 100, 117, 122, 130, 131, 143, 151, 158, 166, 174, 191, 199, 211, 250, 254, 255, 274, 282, 320, 344, 355, 366, 370, 375, 381, 402, 425, 500, 533], "q = (1/2, 1/2, 0)": [28, 39, 53, 56, 64, 74, 88, 108, 111, 119, 127, 130, 144, 148, 153, 175, 182, 189, 194, 229, 250, 255, 269, 289, 297, 313, 338, 347, 350, 362, 378, 390, 394, 426, 497, 532], "q = (0, 1/2, 1/2)": [36, 46, 49, 52, 65, 77, 97, 105, 111, 118, 123, 130, 145, 155, 166, 170, 176, 195, 200, 211, 245, 254, 263, 291, 299, 316, 339, 340, 358, 360, 383, 390, 413, 420, 499, 534]}, "dispersion_cm-1": {"(ζ, 0, 0)": {"ζ = 0": [0, 0, 0, 45, 65, 80, 87, 104, 110, 118, 123, 140, 148, 153, 162, 165, 177, 184, 188, 223, 240, 254, 258, 272, 287, 323, 339, 357, 360, 362, 378, 386, 394, 418, 496, 527], "ζ = 1/24*": [-3, 4, 9, 45, 65, 80, 87, 104, 110, 118, 123, 140, 147, 153, 162, 165, 177, 184, 188, 223, 241, 254, 258, 272, 287, 323, 339, 356, 360, 362, 378, 386, 394, 418, 496, 527], "ζ = 1/4*": [15, 26, 38, 54, 66, 78, 85, 102, 111, 115, 123, 142, 144, 151, 161, 167, 178, 185, 192, 225, 247, 255, 264, 279, 285, 320, 337, 347, 357, 369, 377, 387, 395, 423, 497, 529], "ζ = 1/2": [24, 48, 51, 55, 66, 72, 91, 101, 108, 112, 125, 138, 146, 150, 161, 173, 176, 186, 191, 227, 250, 255, 268, 289, 292, 315, 334, 341, 353, 372, 379, 388, 396, 426, 496, 532]}, "(0, ζ, 0)": {"ζ = 0": [0, 0, 0, 45, 65, 80, 87, 104, 110, 118, 123, 140, 148, 153, 162, 165, 177, 184, 188, 223, 240, 254, 258, 272, 287, 323, 339, 357, 360, 362, 378, 386, 394, 418, 496, 527], "ζ = 1/4*": [-5, 23, 40, 50, 70, 74, 83, 97, 106, 110, 122, 133, 151, 153, 160, 172, 176, 183, 196, 224, 243, 252, 257, 275, 279, 323, 341, 356, 362, 371, 378, 387, 396, 418, 496, 527], "ζ = 1/2": [-16, 42, 52, 56, 66, 76, 91, 95, 97, 106, 108, 128, 149, 156, 165, 169, 176, 186, 201, 223, 245, 251, 257, 271, 278, 323, 343, 360, 362, 374, 381, 388, 399, 418, 496, 527]}, "(0, 0, ζ)": {"ζ = 0": [0, 0, 0, 45, 65, 80, 87, 104, 110, 118, 123, 140, 148, 153, 162, 165, 177, 184, 188, 223, 240, 254, 258, 272, 287, 323, 339, 357, 360, 362, 378, 386, 394, 418, 496, 527], "ζ = 1/4*": [15, 19, 47, 56, 60, 79, 91, 102, 115, 118, 128, 133, 140, 151, 160, 170, 184, 187, 192, 218, 245, 255, 268, 277, 290, 320, 335, 350, 357, 365, 375, 384, 405, 420, 497, 533], "ζ = 1/2": [24, 32, 48, 55, 72, 84, 91, 107, 117, 121, 127, 131, 138, 149, 159, 169, 187, 190, 201, 212, 247, 253, 271, 292, 298, 318, 334, 340, 355, 366, 373, 382, 412, 423, 500, 538]}}, "density_of_states": {"bin_width_cm-1": 40, "percent_of_modes": [4, 12, 11, 13, 12, 3, 11, 5, 8, 10, 5, 0, 3, 3], "percent_imaginary": 0.1}, "mean_frequency_cm-1": null, "zero_point_energy_meV_per_atom": null, "vibrational_entropy_J_per_K_mol_atoms": null, "isochoric_heat_capacity_J_per_K_mol_atoms": null}, "ground_state": {"method": "r²SCAN+U", "program": "our DFT code", "energy_above_hull_meV_per_atom": 71, "magnetic_order": "antiferromagnetic", "kind_of_order_is_decided_in_this_method": false}, "notes_on_the_results": {"notes": ["With so small a gap the electrons are smeared by 0.15 eV, as a metal's are, which can put some of them across it.", "The band gap in r²SCAN+U is too small for Born charges, so the LO–TO splitting is left out near Γ, and the top of each band of modes may be too low. So may the highest frequency, and any gap between the bands may be too wide or not be real.", "There are imaginary modes at 1 of the 8 wavevectors that were calculated. The lowest calculated mode is 16i cm⁻¹ at q = (0, 1/2, 0). It has 78% of its kinetic energy on Ag and 22% on F, and moves the atoms mostly along a. Ag moves furthest. So the crystal would probably distort at 0 K, unless zero-point motion prevents it. Heat can make such a structure stable, which harmonic phonons can't show.", "The sums over the modes don't count as values, since they need every mode to be real. With every imaginary mode, which is 0.1% of all, taken as a real one of the same size, the sums over the zone give a mean frequency of 224 cm⁻¹, a zero-point energy of 41.8 meV per atom, and at 298 K an entropy of 30.4 and a heat capacity of 22.1 J/(K·mol of atoms). The lowest gap in the spectrum runs from 202 to 208 cm⁻¹.", "The forces are those of its calculated antiferromagnetic order at 0 K.", "The remaining notes are on the crystal's structure and ground state.", "The crystal's relaxation began in space group C222 with 12 atoms in the primitive cell, and didn't keep that symmetry.", "The magnetic order is undecided, since the lowest states are too close to rank with confidence.", "The crystal has moments on Ag, which has no U, and in our tests on such compounds so narrow a gap in r²SCAN+U was typically a seventh of HSE06's."]}, "run_times": {"this_property": ["Our DFT code, r²SCAN+U single point, 430 runs (spin-polarised): from 50 s (24 atoms, 192 k-points) to 8.6 min (48 atoms, 240 k-points) on 16 vCPUs (AMD EPYC), summing to 20 h.", "Our DFT code, r²SCAN+U single point, 4 runs (48 atoms, 240 k-points, spin-polarised): 3.3 to 3.8 min each on 32 vCPUs (AMD EPYC), summing to 14 min.", "phonopy, phonon spectrum and thermal properties from given force constants (12 atoms): 2 s on 4 vCPUs (AMD EPYC).", "phonopy, phonon density of states from given force constants (12 atoms): 2 s on 4 vCPUs (AMD EPYC).", "phonopy, phonon dispersion from given force constants (12 atoms): 2 s on 4 vCPUs (AMD EPYC).", "Together these used 329 vCPU-hours."]}}